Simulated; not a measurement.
{"formula": "Pb2IBrF2", "space_group": "P4mm", "property": "refractive index and optical absorption", "method": {"name": "r²SCAN with spin–orbit coupling, by independent particles, with the shift that would give HSE06's gap without the coupling, and without excitons, local fields or phonons", "program": "dft", "known_error": "In our tests it missed 15 measured gaps of compounds of Tl, Pb or Bi by 0.4 eV on average, mostly too low, and eight refractive indices were 4% too high."}, "notes": ["Each transition is smeared by 0.1 eV, which limits how well an onset is placed.", "In our tests on five halides of Tl or Pb, HSE06's gap with the coupling was 0.4 to 1.0 eV narrower than the measured one.", "The remaining notes are on the crystal's structure and ground state.", "Without spin–orbit coupling, the gap in r²SCAN+rVV10 of a halide of Tl or Pb is typically about 10% too narrow.", "With spin–orbit coupling a gap in r²SCAN+rVV10 is usually too narrow, so it needn't be nearer the real one than the gap without."], "caution": "The crystal's structure or ground state is in some doubt; see the notes after the results.", "values": {"refractive_index_at_long_wavelengths": 2.36, "electronic_permittivity": 5.58, "refractive_index_at_589_nm": 2.52, "refractive_index_at_589_nm_by_polarisation": {"across c": 2.62, "along c": 2.32}, "birefringence_at_long_wavelengths": 0.233, "birefringence_at_589_nm": 0.296, "abbe_number": null, "onset_of_direct_absorption_at_1_per_μm_eV": 3.1, "onset_above_band_gap_eV": 0.51, "onset_of_direct_absorption_at_10_per_μm_eV": 3.55, "direct_absorption_at_589_nm_per_μm": 0, "efficiency_of_an_ideal_solar_cell_0.5_μm_thick_by_direct_absorption_percent": 4.2}, "structure": {"cell": {"a": 4.193, "c": 8.175}, "sites": [["Pb", "1a", 0, 0, 0], ["Pb", "1b", 0.5, 0.5, 0.3519], ["I", "1a", 0, 0, 0.5451], ["Br", "1b", 0.5, 0.5, 0.8608], ["F", "2c", 0.5, 0, 0.1809]], "relaxed_in": "r²SCAN+rVV10", "starting_structure": "a calculated one, made by putting other elements into a structure from the Materials Project or the Crystallography Open Database and relaxing it with the learned potential PET-OMat"}, "ground_state": {"method": "r²SCAN+rVV10", "program": "dft", "energy_above_hull_meV_per_atom": 5, "magnetic_order": "none"}, "notes_on_the_results": {"notes": ["Every transition is moved up by 0.48 eV, which without the coupling would make the least direct gap 3.00 eV, as in HSE06. The coupling narrows r²SCAN's least direct gap by 0.38 eV, to 2.13 eV, which the shift makes 2.61 eV. It narrows r²SCAN's band gap by 0.40 eV, and the same change turns the 3.00 eV in HSE06 into 2.60 eV.", "Direct absorption that is under 1 per μm, but can still matter in a thick piece, begins at the least direct gap of 2.61 eV.", "Some polarisation reaches 1 per μm at 3.07 eV, and at 3.24 eV all of them do, a spread of 0.18 eV. By axis, it is first reached at 3.07 eV across c and 3.24 eV along c.", "Up to 10 eV, the mean ε₂, smoothed by 0.1 eV, has peaks of 8.1 at 4.2 eV and 7.2 at 6.9 eV.", "The mean index rises by 0.1444 from 656 to 486 nm, for an Abbe number of 10.5, which doesn't count, since the crystal absorbs at or near those wavelengths.", "Sunlight (AM1.5G) offers 5.1 mA/cm² above the band gap of 2.60 eV, of which a film 500 nm thick on a mirror, with no reflection at its front, absorbs 2.0. With only the radiative loss of a perfect absorber with that gap, a film's efficiency would be 4.2%.", "Without the coupling, by the same functional and shift, absorption would reach 1 per μm at 3.66 eV, which is 0.66 eV above its band gap of 3.00 eV; the spread between polarisations would be 0.18 eV; the index at 589 nm would be 2.39; the Abbe number would be 15.9; a film's efficiency would be 0.8%.", "The remaining notes are on the crystal's structure and ground state.", "The crystal's strongest bonds, judged by their lengths, formed layers before its relaxation, and now form a three-dimensional network."]}, "run_times": {"this_property": ["r²SCAN single point, 2 runs (6 atoms): 4 s (64 k-points) and 6 s (294 k-points) on 4 vCPUs (Intel Xeon).", "r²SCAN single point with band energies, 2 runs (6 atoms, 64 k-points): 7 s (bands at 17 k-points) and 10 s (bands at 65 k-points) on 4 vCPUs (Intel Xeon).", "HSE06 single point with band energies (6 atoms, 64 k-points, bands at 1 k-point): 13 s on 16 vCPUs (AMD EPYC).", "r²SCAN+SOC single point with band energies (6 atoms, 64 k-points, with a search for the band edges over many further k-points): 6 s on 16 vCPUs (AMD EPYC).", "r²SCAN+SOC single point with independent-particle optics (6 atoms, 128 k-points, 16,000-point k-mesh for the optics, 122 bands): 6.3 min on 16 vCPUs (AMD EPYC).", "r²SCAN single point with independent-particle optics (6 atoms, 128 k-points, 16,000-point k-mesh for the optics, 61 bands): 73 s on 16 vCPUs (AMD EPYC).", "r²SCAN single point with independent-particle optics (6 atoms, 128 k-points, 61 bands, k·p interpolation between the k-points): 33 s on 4 vCPUs (Intel Xeon).", "Together these used 2.1 vCPU-hours."]}}